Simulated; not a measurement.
{"formula": "TbIrGe2", "space_group": "Immm", "property": "relaxed structure and formation energy", "method": {"name": "r²SCAN", "program": "our DFT code", "known_error": "On compounds of trivalent lanthanides with 4f in the core in our tests, it missed measured volumes by 1.5% and five formation enthalpies by 0.1 eV per atom on average. Its competing phases and elements may have used any of our builds. Put on one zero, their energies agreed within 0.13 meV per atom in nine of ten, but about one magnetic run in fifty ended in another state."}, "notes": ["A learned potential took the relaxation's first steps, and DFT finished it. No distortion of lower symmetry was looked for, except any that an order of spins or orbitals brings, so the crystal may be unstable against one.", "The values with spin–orbit coupling rest on a further run, with no atom moved. All the others leave it out. The coupling's change in the states at the Fermi level is from a coarse mesh of k-points, which in our tests left it up to 0.06 per eV per atom off.", "The hull is built from a list of measured and predicted phases of these elements, in the same method. Most of those were relaxed by a learned potential and then loosely by DFT, which in a few left the potential's cell as it was.", "The states at the Fermi level are averaged over about 0.1 eV.", "A label such as Tb1 counts that element's sites, in the structure's order.", "The formation energy is relative to hcp Tb (taken without spin, though weak 5d moments would lower that metal by about 20 meV per atom in r²SCAN with 4f frozen), fcc Ir and diamond Ge.", "Tb is calculated as trivalent, with its 4f electrons held in the core, so their moment and levels are left out. Its PAW file is pslibrary's, regenerated with an added f projector that was set by agreement with VASP.", "Holding 4f in the core leaves false steps in formation energy from one lanthanide to the next. The energy above the hull mostly cancels these steps. A frozen 4f shell overstates the lanthanides' contraction.", "Its values with spin–orbit coupling are our DFT code's without it, plus the changes that VASP finds in r²SCAN, since our DFT code can't add it with our PAW files that hold 4f electrons in the core."], "structure": {"cell": {"a": 4.27, "b": 8.844, "c": 16.072}, "sites": [["Tb", "4g", 0, 0.2397, 0], ["Tb", "4i", 0, 0, 0.206], ["Ir", "8l", 0, 0.2484, 0.3547], ["Ge", "4i", 0, 0, 0.4225], ["Ge", "4j", 0.5, 0, 0.0767], ["Ge", "8l", 0, 0.3458, 0.201]], "relaxed_in": "r²SCAN", "before_relaxation": {"source": "a measured one from the Crystallography Open Database", "space_group": "Immm", "cell": {"a": 4.257, "b": 8.808, "c": 15.937}, "sites": [["Tb", "4g", 0, 0.2425, 0], ["Tb", "4i", 0, 0, 0.2106], ["Ir", "8l", 0, 0.2515, 0.3553], ["Ge", "4i", 0, 0, 0.4239], ["Ge", "4j", 0.5, 0, 0.0739], ["Ge", "8l", 0, 0.3469, 0.2026]]}}, "values": {"formation_energy_eV_per_atom": -0.889, "energy_above_hull_meV_per_atom": 0, "band_gap_eV": 0.0, "states_at_fermi_level_per_eV_per_atom": 0.29, "unenhanced_sommerfeld_coefficient_mJ_per_K2_per_mol_of_atoms": 0.67, "density_g_per_cm3": 10.87, "volume_Å3_per_atom": 18.97, "magnetic_order_without_4f_moments": "none", "formation_energy_with_spin_orbit_eV_per_atom": -0.884, "band_gap_with_spin_orbit_eV": 0.0, "states_at_fermi_level_with_spin_orbit_per_eV_per_atom": 0.29, "dimensions_of_bonding": 3, "is_polar": false, "nearest_neighbours_Å": {"Ir–Ge": 2.45, "Ge–Ge": 2.47, "Tb–Ge": 2.94, "Tb–Ir": 3.17}, "neighbours": {"Tb1": "4 Ir at 3.17 Å and 10 Ge (4 at 3.25, 2 at 3.36 and 4 at 3.38 Å)", "Tb2": "9 Ge (8 at 2.94 to 3.06 and 1 at 3.48 Å) and 6 Ir (4 at 3.23 and 2 at 3.25 Å)", "Ir": "5 Ge at 2.45 to 2.62 Å and 5 Tb (2 at 3.17, 2 at 3.23 and 1 at 3.25 Å)", "Ge1": "2 Ir at 2.45 Å, 1 Ge at 2.49 Å and 5 Tb (4 at 3.38 and 1 at 3.48 Å) [4 more Ge at 3.22 Å]", "Ge2": "1 Ge at 2.47 Å, 2 Ir at 2.48 Å and 6 Tb (2 at 2.98 and 4 at 3.25 Å)", "Ge3": "3 Ir (2 at 2.46 and 1 at 2.62 Å), 1 Ge at 2.73 Å and 4 Tb (2 at 2.94, 1 at 3.06 and 1 at 3.36 Å) [4 more Ge at 3.15 to 3.22 Å]"}, "shortest_distances_of_other_pairs_Å": {"Tb–Tb": 3.93, "Ir–Ir": 3.99}, "lowest_mixture_of_other_formulas": [{"formula": "Tb5Ir4Ge10", "space_group": "P4/mbm", "share_of_atoms": 0.72, "formation_energy_eV_per_atom": -0.853, "structure_is_from": "the Materials Project"}, {"formula": "Tb2Ir3Ge5", "space_group": "Ibam", "share_of_atoms": 0.151, "formation_energy_eV_per_atom": -0.796, "structure_is_from": "the Materials Project"}, {"formula": "Tb4Ir7Ge6", "space_group": "Im-3m", "share_of_atoms": 0.129, "formation_energy_eV_per_atom": -0.951, "structure_is_from": "the Materials Project"}], "energy_above_that_mixture_meV_per_atom": -32}, "measured": ["Measured at an unlisted temperature: a = 4.257 Å, b = 8.808 Å and c = 15.937 Å (Journal of Alloys and Compounds 322, 21, 2001; COD 1526085). The relaxed volume is 1.6% larger. In the measured cell, the relaxed fractional coordinates put every atom within 0.08 Å of its measured place. One Ge atom's nearest Ge in the measured crystal lies at 2.36 Å, and in the relaxed one those two lie 2.47 Å apart. Either the calculation or the measurement may be at fault, since published coordinates are often much less sure than the cell.", "The measured magnetic order is antiferromagnetic, by neutron diffraction and magnetometry, at low temperature (Gil et al., Journal of Alloys and Compounds, 2001). The calculation holds the 4f electrons of Tb in the core, and so leaves out their moments.", "The measured Néel temperature is 10.2 K, where only one of two Tb sites orders, from the magnetic susceptibility (Kolenda et al., Acta Physica Polonica B, 2001). The calculation holds the 4f electrons of Tb in the core, and so leaves out their moments.", "The measured Néel temperature of its Tb atoms is about 12 K, with further transitions at 10 and 9 K, by heat capacity and magnetisation, on a polycrystal (Mukherjee et al., arXiv:1101.2013, 2011). The calculation holds the 4f electrons of Tb in the core, and so leaves out their moments.", "The measured effective moment of the f ion is about 9.8 μB, fitted above 50 K, from a Curie–Weiss fit, on a polycrystal (Mukherjee et al., arXiv:1101.2013, 2011).", "A real order can be non-collinear, or repeat over a longer distance than any of the few arrangements that are calculated.", "Measured: volume 18.68 Å³/atom (diffraction)."], "notes_on_the_results": {"notes": ["Learned potentials relaxed some other structures of this formula and put them higher, and DFT didn't calculate them. The nearest is in space group Cmcm, and is estimated to lie about 70 meV per atom higher.", "The relaxed crystal is itself among the listed phases, one from the Materials Project, and the Materials Project or the COD lists a sample in its space group.", "No lower state came from starting with parallel spins.", "Its electrons could fill whole bands, but these overlap the next by at least 1.99 eV."]}, "run_times": {"relaxation_and_ground_state": ["The learned potential PET-OMat, first guess at the structure, which DFT may not use (16 atoms): 8 s on 4 vCPUs (AMD EPYC).", "Our DFT code, r²SCAN single point, 2 runs (16 atoms): 14 s (120 k-points, light settings) and 23 s (40 k-points, spin-polarised) on 4 vCPUs (AMD EPYC).", "Our DFT code, r²SCAN single point, 3 runs (16 atoms): from 11 s (120 k-points, spin-polarised, light settings) to 16 s (288 k-points) on 16 vCPUs (AMD EPYC), summing to 40 s.", "Our DFT code, r²SCAN relaxation (16 atoms, 135 k-points, 5 steps): 16 s on 16 vCPUs (AMD EPYC).", "Our DFT code, r²SCAN single point with band energies (16 atoms, 160 k-points, bands at 123 k-points): 18 s on 16 vCPUs (AMD EPYC)."]}}